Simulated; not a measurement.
{"formula": "Dy2CuGe4O12", "space_group": "P-1", "property": "barrier to an ion's migration", "of": {"ion": "Cu", "charge": 2, "mechanism": "interstitial", "path": "the easiest"}, "method": {"name": "r²SCAN in a supercell, on paths from nudged elastic bands in the learned potential PET-OMat", "program": "Our DFT code, with UPET 0.3.1 and ASE 3.30 for the paths", "known_error": "For insulators' own interstitials we have compared only four barriers with measurements, and plain r²SCAN was 0.2 to 0.4 eV too low for F in three fluorites, and 0.06 for Ag in AgBr; none of those tests was on a magnet."}, "notes": ["For such a defect a potential can be much farther from DFT than for a simple ion in a salt.", "The remaining notes are on the crystal's structure and ground state.", "Dy is calculated as trivalent, with its 4f electrons held in the core, so their moment and levels are left out. Its PAW file is pslibrary's, regenerated with an added f projector that was set by agreement with VASP.", "r²SCAN can choose the wrong magnetic order, or give one to a crystal that really has none."], "caution": "The crystal's structure or ground state is in some doubt; see the notes after the results.", "values": {"barrier_eV": null}, "structure": {"cell": {"a": 4.921, "b": 7.199, "c": 7.908, "alpha": 66.46, "beta": 87.18, "gamma": 77.35}, "sites": [["Dy", "2i", 0.0476, 0.7686, 0.4532], ["Cu", "1a", 0, 0, 0], ["Ge", "2i", 0.4203, 0.3826, 0.7951], ["Ge", "2i", 0.461, 0.1665, 0.2229], ["O", "2i", 0.218, 0.4222, 0.6062], ["O", "2i", 0.228, 0.0651, 0.3885], ["O", "2i", 0.2476, 0.0076, 0.7977], ["O", "2i", 0.2525, 0.7736, 0.1918], ["O", "2i", 0.2664, 0.3046, 0.0103], ["O", "2i", 0.4134, 0.6556, 0.7137]], "relaxed_in": "r²SCAN", "starting_structure": "a measured one from the Crystallography Open Database"}, "ground_state": {"method": "r²SCAN", "program": "our DFT code", "energy_above_hull_meV_per_atom": 24, "magnetic_order_without_4f_moments": "ferromagnetic", "kind_of_order_is_decided_in_this_method": false}, "notes_on_the_results": {"notes": ["No barrier is given, since with the charge of Cu as a simple ion, the supercell of one of the interstitial's forms has no gap left, so either that isn't its charge, a level of the interstitial's own is partly filled, or the supercell is too small.", "The search ran in the learned potential PET-OMat, in a supercell of 76 atoms that repeats every 9.5 Å, with the crystal's lattice held. The interstitial is made by adding Cu²⁺, against a uniform background charge.", "As the potential relaxes it in this supercell, without DFT, the interstitial can rest in several forms. Form A is at (0.12, 0.60, 0.05), with 3 O at 1.97 to 2.04 Å, 5 Ge at 2.76 to 3.17 Å and 1 Cu at 2.78 Å. Form B, which is 0.04 eV higher, is at (0.00, 0.50, 0.00), with 2 O at 1.82 Å. Form C, which is 0.16 eV higher, is a pair of Cu atoms 2.58 Å apart that share one Cu site. Form D, which is 0.66 eV higher, is at (0.50, 0.00, 0.00), with 2 O at 1.94 Å, 3 more O at 2.45 to 2.66 Å, 4 Ge at 2.66 to 2.70 Å and 2 Cu at 2.63 Å. In r²SCAN, form C is the lowest, and form A is 0.55 eV higher and form B is 0.79 eV higher.", "Energies are counted from the interstitial's lowest form, and the potential's values, in the same supercell, are in brackets. Those values, all of the potential's other figures below and the lengths of the hops come from structures that the potential relaxed and DFT didn't. The potential's figures are counted from its own lowest form, which it puts 0.16 eV below the one that is lowest in r²SCAN. The interstitial's hops calculated in r²SCAN are one from form C to form A, in which 2 atoms move together, by 1.49 and 1.28 Å, with its saddle at 0.20 eV (0.25); one from form A to form B, of 1.25 Å, at 0.80 eV (0.14).", "DFT's steps broke off before they had settled the saddle at 0.20 eV, so that energy is only the last step's, and is no result. The potential's own energies, on structures that it relaxed and DFT didn't, give 0.25 eV in this supercell. Taken as they stand, DFT's give a path along b at 0.80 eV. That figure comes from a run that broke down, so it is no result.", "In the supercell the potential has 0.25 eV for the saddle that limits its own easiest path, and on the same structures, with no atom moved, a second potential, MACE-MPA-0, has 0.11 eV.", "The remaining notes are on the crystal's structure and ground state.", "The magnetic order is undecided, since the lowest states are too close to rank with confidence.", "The gap depends on the order: in r²SCAN and on the same k-points, another state, with opposed spins and no net moment, has a gap that is 0.08 eV wider.", "Without a U, the gap in r²SCAN of a compound with moments on an open d shell can be several times too narrow."]}, "run_times": {"this_property": ["The learned potential PET-OMat, relaxations and nudged elastic bands for an interstitial's hops, then single points of the smaller cell in MACE-MPA-0 (77 atoms, at least 8 paths, minima and saddles relaxed again with 305 atoms): 82 min on 16 vCPUs (AMD EPYC).", "The learned potential PET-OMat, finite-difference Hessian to precondition DFT's steps, 5 runs (77 atoms): 40 to 81 s each on 4 vCPUs, summing to 6.0 min.", "Our DFT code, r²SCAN single point, 33 runs (77 atoms, 1 k-point, spin-polarised, charged cell): 30 s to 2.0 min each on 4 vCPUs (Intel Xeon), summing to 38 min.", "Together these used 25 vCPU-hours."]}}